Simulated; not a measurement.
{"series": "Permittivity and gap: a (001) superlattice of rutile TiO₂ and another oxide, with 7 and 1 planes of cations in turn, stress-free", "what_changes": "that oxide", "about": "These values are gathered from the members' own records, and the series may have further members that aren't given here. A pair of members is compared in the methods that have both. The methods disagree on it if two put it in opposite orders, each by more than any stated margin, and it's otherwise too close to tell if one is within that margin. Signs are counted likewise. A percentage is null where the mean size is within the margin. Agreement between methods doesn't show that they're right.", "quantities": [{"quantity": "1000 over the static permittivity normal to the layers", "methods_and_checks": ["DFT in VASP at 0 K, in small ordered cells, from structures that the learned potential PET-MAD proposed. Each functional has its own relaxations. A ferroelectric cell's permittivity is that of one frozen domain. So a dopant or strain that makes it more polar can lower it here, and yet raise it at room temperature, by bringing the Curie point nearer. No such permittivity has a check against measurements. Of the checks against measurements that bear on such cells, r²SCAN+rVV10 passed 1 and missed 2, as the members' records say. None was of a superlattice. Undoped rutile TiO₂ is much too soft here. Its permittivity in r²SCAN+rVV10 is about 270 along a and 440 along c, against a measured 90 and 167 at room temperature, and 115 and 251 at 4 K (Samara and Peercy). So it probably turns polar too readily with strain or dopants. In PBEsol even the stress-free crystal distorts, by its vibration at (½, ½, ¼), which the real one doesn't."], "members": [{"member": "GeO₂", "r²SCAN+rVV10": 6.1, "PBEsol": 4.6, "LDA": 6.2}, {"member": "HfO₂", "r²SCAN+rVV10": 3.9, "PBEsol": 3.0, "LDA": 4.3}, {"member": "SiO₂", "r²SCAN+rVV10": 7.7, "PBEsol": 6.2, "LDA": 7.4}, {"member": "SnO₂", "r²SCAN+rVV10": 4.8, "PBEsol": 3.8, "LDA": 5.1}, {"member": "ZrO₂", "note": "Its own record lists a doubt.", "r²SCAN+rVV10": 3.7, "PBEsol": 2.9, "LDA": 4.3}], "agreement": {"margin": 0.3, "all methods": {"on_each_member's_sign": {"agree": 5, "disagree": 0}, "on_each_pair's_order": {"agree": 9, "disagree": 0, "too_close_to_tell": 1}}, "PBEsol against r²SCAN+rVV10": {"on_each_member's_sign": {"agree": 5, "disagree": 0}, "on_each_pair's_order": {"agree": 9, "disagree": 0, "too_close_to_tell": 1}, "mean_difference": -1.14, "mean_absolute_difference_as_percent_of_the_mean_size": 21.8, "mean_absolute_difference_in_changes_between_members_as_percent_of_their_mean_size": 19.6}, "LDA against r²SCAN+rVV10": {"on_each_member's_sign": {"agree": 5, "disagree": 0}, "on_each_pair's_order": {"agree": 9, "disagree": 0, "too_close_to_tell": 1}, "mean_difference": 0.22, "mean_absolute_difference_as_percent_of_the_mean_size": 6.5, "mean_absolute_difference_in_changes_between_members_as_percent_of_their_mean_size": 20.6}}}, {"quantity": "1000 over the mean static permittivity", "methods_and_checks": ["DFT in VASP at 0 K, in small ordered cells, from structures that the learned potential PET-MAD proposed. Each functional has its own relaxations. A ferroelectric cell's permittivity is that of one frozen domain. So a dopant or strain that makes it more polar can lower it here, and yet raise it at room temperature, by bringing the Curie point nearer. No such permittivity has a check against measurements. Of the checks against measurements that bear on such cells, r²SCAN+rVV10 passed 1 and missed 2, as the members' records say. None was of a superlattice. Undoped rutile TiO₂ is much too soft here. Its permittivity in r²SCAN+rVV10 is about 270 along a and 440 along c, against a measured 90 and 167 at room temperature, and 115 and 251 at 4 K (Samara and Peercy). So it probably turns polar too readily with strain or dopants. In PBEsol even the stress-free crystal distorts, by its vibration at (½, ½, ¼), which the real one doesn't."], "members": [{"member": "GeO₂", "r²SCAN+rVV10": 6.1, "PBEsol": 5.2, "LDA": 5.7}, {"member": "HfO₂", "r²SCAN+rVV10": 5.3, "PBEsol": 4.5, "LDA": 5.8}, {"member": "SiO₂", "r²SCAN+rVV10": 8.9, "PBEsol": 7.9, "LDA": 8.9}, {"member": "SnO₂", "r²SCAN+rVV10": 4.9, "PBEsol": 4.5, "LDA": 4.7}, {"member": "ZrO₂", "note": "Its own record lists a doubt.", "r²SCAN+rVV10": 5.2, "PBEsol": 4.4, "LDA": 5.7}], "agreement": {"margin": 0.3, "all methods": {"on_each_member's_sign": {"agree": 5, "disagree": 0}, "on_each_pair's_order": {"agree": 5, "disagree": 0, "too_close_to_tell": 5}}, "PBEsol against r²SCAN+rVV10": {"on_each_member's_sign": {"agree": 5, "disagree": 0}, "on_each_pair's_order": {"agree": 7, "disagree": 0, "too_close_to_tell": 3}, "mean_difference": -0.78, "mean_absolute_difference_as_percent_of_the_mean_size": 12.8, "mean_absolute_difference_in_changes_between_members_as_percent_of_their_mean_size": 14.6}, "LDA against r²SCAN+rVV10": {"on_each_member's_sign": {"agree": 5, "disagree": 0}, "on_each_pair's_order": {"agree": 6, "disagree": 0, "too_close_to_tell": 4}, "mean_difference": 0.08, "mean_absolute_difference_as_percent_of_the_mean_size": 5.3, "mean_absolute_difference_in_changes_between_members_as_percent_of_their_mean_size": 28.1}}}, {"quantity": "the permittivity between fields of ±1 MV/cm normal to the layers", "methods_and_checks": ["DFT in VASP at 0 K, in small ordered cells, from structures that the learned potential PET-MAD proposed. Each functional has its own relaxations. Of the checks against measurements that bear on such cells, r²SCAN+rVV10 passed none and missed 1, as the members' records say. None was of a superlattice."], "members": [{"member": "GeO₂", "r²SCAN+rVV10": 148.0, "PBEsol": 176.0, "LDA": 147.0}, {"member": "HfO₂", "r²SCAN+rVV10": 214.0, "PBEsol": 249.0, "LDA": 206.0}, {"member": "SiO₂", "r²SCAN+rVV10": 125.0, "PBEsol": 146.0, "LDA": 128.0}, {"member": "SnO₂", "r²SCAN+rVV10": 178.0, "PBEsol": 206.0, "LDA": 170.0}, {"member": "ZrO₂", "note": "Its own record lists a doubt.", "r²SCAN+rVV10": 219.0, "PBEsol": 253.0, "LDA": 210.0}], "agreement": {"margin": 6.3, "all methods": {"on_each_member's_sign": {"agree": 5, "disagree": 0}, "on_each_pair's_order": {"agree": 9, "disagree": 0, "too_close_to_tell": 1}}, "PBEsol against r²SCAN+rVV10": {"on_each_member's_sign": {"agree": 5, "disagree": 0}, "on_each_pair's_order": {"agree": 9, "disagree": 0, "too_close_to_tell": 1}, "mean_difference": 29.2, "mean_absolute_difference_as_percent_of_the_mean_size": 16.5, "mean_absolute_difference_in_changes_between_members_as_percent_of_their_mean_size": 13.4}, "LDA against r²SCAN+rVV10": {"on_each_member's_sign": {"agree": 5, "disagree": 0}, "on_each_pair's_order": {"agree": 9, "disagree": 0, "too_close_to_tell": 1}, "mean_difference": -4.6, "mean_absolute_difference_as_percent_of_the_mean_size": 3.3, "mean_absolute_difference_in_changes_between_members_as_percent_of_their_mean_size": 12.2}}}, {"quantity": "the gap, in eV", "methods_and_checks": ["DFT in VASP at 0 K, in small ordered cells, from structures that the learned potential PET-MAD proposed. Each functional has its own relaxations, but for the hybrids and any G₀W₀, which are on the r²SCAN+rVV10 structures. Of the checks against measurements that bear on such cells, HSE06 passed 1 and missed none, as the members' records say. None was of a superlattice."], "members": [{"member": "GeO₂", "r²SCAN+rVV10": 2.17, "PBEsol": 1.81, "LDA": 1.74, "HSE06": 3.4, "dielectric-dependent hybrid": 3.07}, {"member": "HfO₂", "r²SCAN+rVV10": 2.36, "PBEsol": 2.01, "LDA": 1.95, "HSE06": 3.53, "dielectric-dependent hybrid": 3.24}, {"member": "SiO₂", "r²SCAN+rVV10": 2.13, "PBEsol": 1.79, "LDA": 1.72, "HSE06": 3.34, "dielectric-dependent hybrid": 3.05}, {"member": "SnO₂", "r²SCAN+rVV10": 2.27, "PBEsol": 1.91, "LDA": 1.85, "HSE06": 3.48, "dielectric-dependent hybrid": 3.18}, {"member": "ZrO₂", "note": "Its own record lists a doubt.", "r²SCAN+rVV10": 2.35, "PBEsol": 2.01, "LDA": 1.95, "HSE06": 3.54, "dielectric-dependent hybrid": 3.24}], "agreement": {"margin": 0.02, "all methods": {"on_each_member's_sign": {"agree": 5, "disagree": 0}, "on_each_pair's_order": {"agree": 8, "disagree": 0, "too_close_to_tell": 2}}, "PBEsol against r²SCAN+rVV10": {"on_each_member's_sign": {"agree": 5, "disagree": 0}, "on_each_pair's_order": {"agree": 8, "disagree": 0, "too_close_to_tell": 2}, "mean_difference": -0.35, "mean_absolute_difference_as_percent_of_the_mean_size": 15.5, "mean_absolute_difference_in_changes_between_members_as_percent_of_their_mean_size": 9.4}, "LDA against r²SCAN+rVV10": {"on_each_member's_sign": {"agree": 5, "disagree": 0}, "on_each_pair's_order": {"agree": 8, "disagree": 0, "too_close_to_tell": 2}, "mean_difference": -0.414, "mean_absolute_difference_as_percent_of_the_mean_size": 18.4, "mean_absolute_difference_in_changes_between_members_as_percent_of_their_mean_size": 10.9}, "HSE06 against r²SCAN+rVV10": {"on_each_member's_sign": {"agree": 5, "disagree": 0}, "on_each_pair's_order": {"agree": 9, "disagree": 0, "too_close_to_tell": 1}, "mean_difference": 1.2, "mean_absolute_difference_as_percent_of_the_mean_size": 53.3, "mean_absolute_difference_in_changes_between_members_as_percent_of_their_mean_size": 21.9}, "dielectric-dependent hybrid against r²SCAN+rVV10": {"on_each_member's_sign": {"agree": 5, "disagree": 0}, "on_each_pair's_order": {"agree": 8, "disagree": 0, "too_close_to_tell": 2}, "mean_difference": 0.9, "mean_absolute_difference_as_percent_of_the_mean_size": 39.9, "mean_absolute_difference_in_changes_between_members_as_percent_of_their_mean_size": 15.6}}}]}